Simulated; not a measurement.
{"formula": "MoIr", "space_group": "Pmma", "property": "phonon-limited electrical resistivity", "method": {"name": "Harmonic phonons and their coupling to the electrons by linear response in PBEsol, with spin–orbit coupling, and then the Boltzmann equation, whose result our own script scales to the converged plasma energy", "program": "dft", "known_error": "In our tests on 16 heavy metals it gave 0.6 to 1.3 times the measured resistivities, and typically 0.85 times."}, "notes": ["The mesh of phonons stands for a supercell 13 Å wide. The electrons' smearing of 0.4 eV, with which the phonons were calculated, can hide a weak charge-density wave. For the sums over the Fermi surface, the phonons and their coupling were interpolated onto a much denser mesh.", "The resistivity that is given without an axis is the inverse of the conductivity's mean over directions, the mean free path is a mean too, and the plasma energy a root mean square.", "In our tests on 19 superconductors, which were without spin–orbit coupling, λ in PBEsol missed the value inferred from experiment by a factor of 1.4 on average.", "It's in PBEsol since we don't run r²SCAN's linear response with spin–orbit coupling."], "caution": "Some of these results are doubtful; see the notes after them.", "values": {"resistivity_300K_microohm_cm": 12, "resistivity_by_axis_300K_microohm_cm": {"a": 12, "b": 11, "c": 12}, "resistivity_rise_300K_percent_per_K": 0.37, "resistivity_77K_microohm_cm": 1.4, "resistivity_of_8nm_wire_along_best_of_three_axes_300K_microohm_cm": 18, "current_weighted_mean_free_path_300K_nm": 7.0, "drude_lifetime_300K_fs": 10, "electronic_thermal_conductivity_by_wiedemann_franz_300K_W_per_m_K": 62, "plasma_energy_eV": 6.4, "plasma_energy_by_axis_eV": {"a": 6.3, "b": 6.8, "c": 6.1}, "root_mean_square_fermi_speed_1e6_m_per_s": 0.58, "states_of_both_spins_at_fermi_level_per_eV_per_atom": 0.67, "electron_phonon_coupling_lambda": 0.45, "transport_electron_phonon_coupling": 0.45, "phonon_energy_below_which_half_of_the_transport_coupling_lies_meV": 23, "phonon_energy_below_which_half_of_the_resistivity_at_77K_lies_meV": 20}, "structure": {"cell": {"a": 4.43, "b": 2.76, "c": 4.819}, "sites": [["Mo", "2e", 0.25, 0, 0.1707], ["Ir", "2f", 0.25, 0.5, 0.6756]], "relaxed_in": "r²SCAN", "starting_structure": "a measured one from the Crystallography Open Database"}, "ground_state": {"method": "r²SCAN", "program": "dft", "energy_above_hull_meV_per_atom": 0, "magnetic_order": "none"}, "notes_on_the_results": {"notes": ["The values aren't for the structure given, but for the one to which it relaxes again in PBEsol without spin–orbit coupling, where its volume is 1.4% smaller.", "In μΩ cm, the resistivity is 1207 times the transport coupling, λ_tr, over the square of the plasma energy in eV, times 0.94 for how fully 300 K excites the phonons, and times 0.97 for the rest: the current favours the states that scatter least, and the bands change within kT of the Fermi level. The rise with temperature and the value at 77 K are by Ziman's formula, which at 77 K lay 10 to 80% above the full Boltzmann equation in our tests.", "The wire is a square one along b, the best of three directions at right angles, whose walls scatter every electron diffusely. Wires in other directions may differ: in our two tests on cubic metals, they gave up to 7% more in NiAl, and about twice as much in ReO₃.", "The mean free path isn't scaled to the converged plasma energy, and its convergence with the mesh for the Fermi surface wasn't checked. With an eighth of the points on the mesh for the Fermi surface, the resistivity comes out within 1%, and the wire's differs by 1%. The full mesh's density of states is within 3% of the converged one. The phonons' own mesh wasn't refined. The phonons were calculated directly at none of the wavevectors that would double the primitive cell, so an instability there could be missed."]}, "run_times": {"this_property": ["PBEsol single point (4 atoms, 160 k-points): 4 s on 4 vCPUs (AMD EPYC).", "PBEsol relaxation (4 atoms, 648 k-points, 6 steps): 10 s on 4 vCPUs (AMD EPYC).", "PBEsol relaxation (4 atoms, 3,520 k-points, 5 steps): 13 s on 16 vCPUs (AMD EPYC).", "PBEsol+SOC DFPT electron–phonon coupling with its ground state, Boltzmann resistivity and Eliashberg equations (4 atoms, 1,215 k-points, 45-point q-mesh, 9,720-point fine k- and q-mesh): 19 min on 60 vCPUs (Intel Xeon).", "Together these used 19 vCPU-hours."]}}